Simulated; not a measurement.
{"formula": "Np3P4", "space_group": "I-43d", "property": "electric field gradients and quadrupole couplings", "method": {"name": "r²SCAN", "program": "dft", "known_error": "In our tests on 74 crystals, none a known magnet or with a U, 83 quadrupole couplings lay typically 10% from the measured ones, but small ones can be far off, and in four salts with nearly degenerate d orbitals Fe's Mössbauer splittings were mostly 1.6 to 3 times too large."}, "notes": ["The gradients are for atoms at rest. Vzz is the tensor's principal value of largest size.", "Spin–orbit coupling is left out, which can move the gradients at and beside Np. In our tests it moved some heavy elements' by next to nothing, and Bi's in Bi₂Se₃ by over half.", "The gradients are those of the magnetic state, whose order, uneven filling of the orbitals or slight distortion can give a site a gradient or an asymmetry that the structure's symmetry forbids. Where it makes a site's atoms differ, the largest is given.", "The remaining notes are on the crystal's structure and ground state.", "A partly filled 5f shell has several states in r²SCAN, and a calculation can end in one that is up to 0.1 eV per atom above the lowest, with another gap and another ranking of the magnetic orders.", "The ground state's moments on neptunium are the spins alone, without the orbital moments that spin–orbit coupling brings. The real moments on neptunium, and their order, may be quite different, or they may vanish.", "The ground state's two gaps alone don't show whether spin–orbit coupling has inverted the bands.", "With spin–orbit coupling a gap in r²SCAN is usually too narrow, unless the bands are inverted, so it needn't be nearer the real one than the gap without.", "r²SCAN can choose the wrong magnetic order, or give one to a crystal that really has none."], "caution": "The crystal's structure or ground state is in some doubt; see the notes after the results.", "structure": {"cell": {"a": 8.306}, "sites": [["Np", "12a", 0.375, 0, 0.25], ["P", "16c", 0.0796, 0.0796, 0.0796]], "relaxed_in": "r²SCAN", "starting_structure": "a calculated one from the Alexandria database"}, "values": {"sites": {"Np": {"Vzz_1e21_V_per_m2": null}, "P": {"Vzz_1e21_V_per_m2": -0.95, "asymmetry": 0.0, "Vzz_axis": "along ⟨111⟩"}}}, "ground_state": {"method": "r²SCAN", "program": "dft", "energy_above_hull_meV_per_atom": 59, "magnetic_order": "ferromagnetic"}, "notes_on_the_results": {"notes": ["In 10²¹ V/m², Vzz comes out as +5.09 (asymmetry 0.00) at Np. That isn't given as a value, since the f shell may be partly filled, and this calculation can't be relied on for which of its orbitals are filled.", "Among the atoms of P, Vzz lies along 4 different directions.", "By Löwdin's projections, P's p orbital along the axis of Vzz holds 1.21 electrons, and the two across it 1.19 each on average. These counts move charge from anions to cations, so they compare only between sites with like neighbours, and to about 0.03 electron. In our tests an imbalance of under 0.2 electron followed the gradient poorly.", "The remaining notes are on the crystal's structure and ground state.", "In r²SCAN, a gap as narrow as this crystal's is often half the real one, or less."]}, "run_times": {"this_property": ["r²SCAN single point with electric field gradients (14 atoms, 8×8×8 k-mesh, spin-polarised): 59 s on 16 vCPUs (Intel Xeon).", "r²SCAN single point (14 atoms, 8×8×8 k-mesh, spin-polarised): 47 s on 16 vCPUs (AMD EPYC).", "Together these used 28 vCPU-minutes."]}}